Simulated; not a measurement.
{"formula": "SrFeF5", "space_group": "P2_1/c", "property": "Bader charges", "method": {"name": "r²SCAN+U (U = 2.5 eV on Fe), with Bader's analysis of the density", "program": "our DFT code", "known_error": "In our tests on over 100 crystals, our DFT code's and VASP's mean charges of an element differed by 0.01 e in the median, and by about 0.3 e at most, in perchlorates, where our DFT code's match a calculation with all the electrons."}, "notes": ["A Bader charge is not an oxidation state: in a salt it's usually smaller, and in an alloy it also counts how the atoms share the space.", "Our own script averages the atoms' charges, and gives any maximum of the density on a bond between two like atoms of a non-metal or metalloid to those atoms.", "The remaining notes are on the crystal's structure and ground state.", "A crystal with this formula and space group has been made, but this one began from another, predicted structure, and needn't have the same arrangement of atoms.", "In our tests on five chlorides and bromides, the gap in r²SCAN with a U was up to 1.5 eV too narrow. We have tested no fluoride, whose gap may be several eV too narrow.", "r²SCAN+U can choose the wrong magnetic order, or give one to a crystal that really has none."], "caution": "The crystal's structure or ground state is in some doubt; see the notes after the results.", "values": {"mean_charges_e": {"Sr": 1.75, "Fe": 2.15, "F": -0.78}, "mean_basin_volumes_Å3": {"Sr": 17.0, "Fe": 7.3, "F": 16.7}}, "structure": {"cell": {"a": 5.674, "b": 10.514, "c": 7.843, "beta": 109.69}, "sites": [["Sr", "4e", 0.0309, 0.0198, 0.2565], ["Fe", "4e", 0.3883, 0.2461, 0.5979], ["F", "4e", 0.1036, 0.1276, 0.5514], ["F", "4e", 0.1483, 0.1159, 0.0083], ["F", "4e", 0.349, 0.2111, 0.337], ["F", "4e", 0.3411, 0.6434, 0.363], ["F", "4e", 0.4046, 0.6039, 0.8191]], "relaxed_in": "r²SCAN+U (U = 2.5 eV on Fe)", "starting_structure": "a guess, made by putting other elements into another crystal's structure, and relaxing or resizing it with learned potentials"}, "ground_state": {"method": "r²SCAN+U", "program": "our DFT code", "energy_above_hull_meV_per_atom": 30, "magnetic_order": "antiferromagnetic"}, "notes_on_the_results": {"notes": ["The basins leave out 2% of the cell, where the density is under 0.001 electrons per bohr³.", "The remaining notes are on the crystal's structure and ground state.", "The crystal lies 30 meV per atom above another structure of this formula, a measured one (COD 1525539) in space group P2_1/c too but with its atoms arranged differently."]}, "run_times": {"this_property": ["Our DFT code, r²SCAN+U single point with Bader charges (28 atoms, 90 k-points, spin-polarised): 85 s on 16 vCPUs (Intel Xeon)."]}}